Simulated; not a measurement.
{"formula": "Th2Se5", "space_group": "Pbcn", "property": "point defect", "of": {"defect": "P on Se's site", "site": ["Se", "8d", 0.1325, 0.3927, 0.1162]}, "method": {"name": "DD-RSH-CAM supercell at one k-point, with the atoms held where r²SCAN left them after a search in PBEsol, and corrected for its size", "program": "VASP 6.6.1, with our DFT code for the band gap and the permittivities, and pydefect 0.10.1 for the correction", "known_error": "Four deep acceptors' levels were 0.4 to 1.2 eV deeper than measured."}, "notes": ["Only the nearest neighbours are listed, so longer bonds may be left out.", "A shallow level's depth isn't the hybrid's own, since the model takes its mass and permittivity from the study in r²SCAN."], "caution": "Some of these results are doubtful; see the notes after them.", "values": {"host_band_gap_eV": 1.27, "stable_charges": [0, -1], "transition_levels": [{"charges": "0/-1", "above_valence_band_eV": 0.0, "below_conduction_band_eV": 1.27, "kind": "shallow acceptor"}]}, "structure": {"cell": {"a": 8.029, "b": 10.722, "c": 8.041}, "sites": [["Th", "8d", 0.262, 0.1471, -0.0129], ["Se", "4c", 0, 0.7496, 0.25], ["Se", "8d", 0.11, 0.1021, 0.3596], ["Se", "8d", 0.1325, 0.3927, 0.1162]], "relaxed_in": "r²SCAN", "starting_structure": "a measured one from the Crystallography Open Database"}, "ground_state": {"method": "r²SCAN", "program": "our DFT code", "energy_above_hull_meV_per_atom": 0, "magnetic_order": "none"}, "notes_on_the_results": {"notes": ["Charges from +1 to −1 were calculated, in a supercell of 56 atoms whose images lie 11.4 Å apart. There, at one mean-value k-point, away from Γ, VASP relaxed eleven defect structures with PBEsol, and then, with r²SCAN, the best at each charge that the defect held. A relaxation stops, often at its first step in the second functional, once it is predicted to gain under 4 meV more in the first or 8 meV in the second, and that gain is counted. One that runs out of steps may have up to 50 meV left. The size correction (after Kumagai and Oba) uses a static permittivity of 19 to 90 by axis. Of three sites it is on the one that is lowest at a charge of −1, by 0.00 and 0.76 eV in PBEsol. Its other charges were started only there, and on another site its levels may differ.", "VASP then ran DD-RSH-CAM on two of the defect's structures and on the perfect cell, with the atoms held. Those are the states that were stable in r²SCAN or might become so, and the hybrid hasn't tested any other charge. The valence-band top is the perfect cell's highest level, moved by r²SCAN's step from its k-point to the true top, and the gap of 1.3 eV is DD-RSH-CAM's by our DFT code. These values leave out spin–orbit coupling, which narrows the ground state's gap by 0.03 eV. DD-RSH-CAM's share of exact exchange falls from 100% at short range to 5% at long range, which is the inverse of the crystal's electronic permittivity, and is half way between at 0.4 Å. Where a band edge is made of f levels, DD-RSH-CAM's gap can be far too wide. In our tests of CeO₂ and ThO₂, whose f shells are empty, it is 5.0 and 7.3 eV, where HSE06 gives 3.6 and 6.1.", "As the Fermi level rises through the gap, the defect's charge goes from 0 to −1. (0/−1) is shallow: no deeper state of its hole was found, and a hydrogen-like model with a calculated band mass of 0.25 free-electron masses binds it by under 0.01 eV. No positive state was found to be stable in the gap.", "Counting from the valence-band top, the study from r²SCAN's energies, in HSE06's gap of 1.4 eV, has (0/−1) shallow, under 0.01 eV from the valence-band top by a hydrogen-like model.", "At a charge of −1, it has 4 Se at 2.54 to 3.57 Å and 4 Th at 2.97 to 3.10 Å, where Se had 4 Se at 2.92 to 3.50 Å and 4 Th at 3.02 to 3.13 Å.", "Much of the conduction-band bottom lies on Th, whose 5f levels r²SCAN misplaces, so the defect's levels are less sure than usual.", "The remaining notes are on the crystal's structure and ground state.", "At its size, the gap in r²SCAN is typically 20 to 40% too narrow, by our tests, and can be under half the real one."]}, "run_times": {"this_property": ["Our DFT code, r²SCAN DFPT permittivity and Born charges with their ground state (28 atoms, 36 k-points, 800-point k-mesh for the field's response in a reduced basis): 13 min on 32 vCPUs (AMD EPYC).", "Our DFT code, RPA@r²SCAN dielectric matrix at one q-point with its ground state (28 atoms, 1 k-point, 2,888 empty bands, 100 eV screening cutoff): 1.9 min on 16 vCPUs (AMD EPYC).", "Our DFT code, DD-RSH-CAM single point (28 atoms, 24 k-points): 5.9 min on 32 vCPUs (AMD EPYC).", "Our DFT code, DD-RSH-CAM's screened stand-in single point with band energies (28 atoms, 24 k-points, bands at 4 k-points): 12 min on 32 vCPUs (Intel Xeon).", "Our DFT code, r²SCAN single point (28 atoms, 3×3×3 k-mesh): 20 s on 4 vCPUs (Intel Xeon).", "Our DFT code, r²SCAN single point (28 atoms, 72 k-points): 17 s on 16 vCPUs (AMD EPYC).", "Our DFT code, HSE06 single point with band energies (28 atoms, 24 k-points, bands at 4 k-points): 80 min on 32 vCPUs (Intel Xeon).", "Our DFT code, r²SCAN single point with band energies (28 atoms, 36 k-points, bands at 4 k-points): 14 s on 16 vCPUs (AMD EPYC).", "Our DFT code, r²SCAN DFPT Γ-point phonons, permittivity and Born charges with their ground state (28 atoms, 36 k-points, 800-point k-mesh for the field's response in a reduced basis): 44 min on 32 vCPUs (Intel Xeon).", "pydefect, finite-size charge corrections, 22 runs: 2 to 6 s each on 4 vCPUs, summing to 67 s.", "Its runs, timed or not, include those on the perfect crystal, and the semilocal search for the defect's structures."]}}